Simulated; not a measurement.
{"film": "amorphous InGaZnO₄ (cooled at 270 K/ps)", "defect": "an oxygen vacancy", "method": "Plane-wave PAW DFT in VASP 6.6.1, with the potentials In_d, Ga_d_GW, Zn, O and H, at 450 eV, in a periodic amorphous cell of about 72 metal atoms, made self-consistent at the one k-point (¼, ¼, ¼). Each run begins with a rough one in PBEsol, which in a charged cell gives a BRMIX warning, as it starts from neutral atoms. Every run is a single point at a structure that r²SCAN relaxed in our DFT code, in a cell that a learned potential had quenched. A defect's structure is a minimum from a search about one site. It needn't be the lowest there, nor its charge the stable one. The cell has one defect for about 100 O, and a uniform background cancels any charge. Its O are matched to the perfect film's by the least movement, which also names any vacant site, and a distance from the defect is from the nearest of that site and its H. r²SCAN and LAK are meta-GGAs, and HSE06 is a screened hybrid. A hyperfine coupling, as ESR or ENDOR sees it, is between the cell's one unpaired electron and a nucleus, with the atoms at rest, scalar relativity and no spin–orbit coupling. It has an isotropic (Fermi contact) part and a dipolar one, and its principal values include both. The core's polarisation is included for O, and left out for the metals. The nuclear g-factors are 5.586 for ¹H, −0.758 for ¹⁷O, 1.231 for ¹¹⁵In, 1.344 for ⁶⁹Ga and 0.350 for ⁶⁷Zn, from PySCF's table. An atom's spin is that within its own sphere, so the atoms' spins add up to less than one, and H's small sphere holds only about 37% of a neutral H atom's. The spread is the share of the atoms over which the spin lies, by the participation ratio of their spins' sizes. The pattern's standard deviation is that in field of all the ESR lines together, resolved splittings included, from the couplings of all the cell's In, Ga and H, taken as those isotopes, over all directions, at a g of 2 and in a much greater field. It isn't one line's width, and where one nucleus gives most of it, ESR may see separate lines. In, Ga and Zn count as bonded to O within 2.65, 2.35 and 2.5 Å, and to H within 2.45, 2.2 and 2.25, and H to O within 1.3.", "film's_making": "The film is modelled by 8 cubic, periodic and stoichiometric cells of 168 atoms, with no surface and no hydrogen of their own. A learned potential cooled each from a melt, at 270 K/ps from 1,900 to 700 K, at no pressure. r²SCAN relaxed the cells to zero pressure, though a cube keeps a shear stress of about 1 GPa, and aged them: it put a vacancy (neutral, and +2) or a proton at each O, or a hydride beside each metal atom, relaxed, undid that and relaxed again, and kept any form that was over 0.04 eV lower with no O–O or metal–metal bond. A wider search can still find lower ones. A sputtered or ALD film isn't made so, and its structure may differ.", "known_errors": "Such a form is almost never the stable one, and many sites have none. Of about 2,100, 99% lay over the mean of the two neighbouring charges in HSE06, and a neutral H atom by 1.7 to 3.2 eV. In eight small radicals in r²SCAN, each element's largest principal values were on average within 3% of those of PySCF with all electrons. In another, whose spin lies in a p orbital of O, r²SCAN's isotropic part there was 50% too large, and HSE06's 4%. At a Zn with spin in its d shell, the core's term that is left out can exceed the isotropic coupling. In six defects' cells in r²SCAN, four k-points moved the largest isotropic coupling by at most 3%, though in three the gap closed, so a larger cell, which wasn't tried, might not hold the electron so. LAK's and HSE06's values are at r²SCAN's structure, and would differ at their own. No second code has repeated a film.", "lab_check": "Against the largest principal values at ten nuclei, of interstitial Zn in ZnSe, H in CaF₂, muonium in MgO and the radicals ZnH, GaO and InO, HSE06's median miss was 5%, with eight within 30%, which passes our bars of 15% and three quarters. r²SCAN's was 5%, and LAK's 6%. But the only Ga and In among them, in GaO and InO, were 46 and 68% too small in HSE06, 30 and 44% in r²SCAN, and 10 and 12% in LAK. We found no measured coupling of a vacancy, or in a film.", "series": "Hyperfine couplings: oxygen vacancies in amorphous InGaZnO₄ (cooled at 270 K/ps)", "cell": {"name": "cell 8, site 81, from a later search", "atoms_with_no_defect": "In24 Ga24 Zn24 O96", "side_Å": 12.96, "film's_density_g/cm³": 5.75}, "charge": "+1", "metals_about_the_vacant_site_in_the_perfect_film": "In3Ga", "atoms_within_4_Å_of_the_defect_or_described_below,_by_their_numbers_in_this_cell,_xyz_in_Å": "the vacant site: 0.00 0.00 0.00; In 1: -0.66 1.31 1.47; In 11: -1.34 -1.35 -1.28; O 117: 0.26 -2.38 -0.33; O 81: -0.02 -0.54 2.58; O 132: 2.28 1.40 -0.57; Ga 33: 1.55 0.73 -2.14; O 93: 0.40 -0.64 -2.65; In 13: 0.77 -2.12 1.61; O 105: 0.28 2.14 -2.20; O 127: -2.40 0.18 -2.13; O 91: -2.60 -1.97 0.28; O 112: 2.92 -1.02 1.48; O 103: 0.53 3.30 1.19; O 158: 2.79 -1.72 -1.45; In 5: 1.20 3.31 -0.75; O 148: -2.57 0.68 2.44; Ga 27: 1.51 -3.04 -1.53; O 87: -2.02 3.16 1.19; In 14: -1.67 -0.61 3.96", "about_this_form": ["In r²SCAN this form's highest filled level lies over the conduction edge or within 0.6 eV of it, so in a larger cell the band may take its electrons."], "electrons": "one more than O²⁻, OH⁻, H⁻ and H₂ need", "spin's_spread": {"r²SCAN": 0.034, "LAK": 0.033, "HSE06": 0.027}, "atom_with_the_most_spin_in_its_sphere": {"r²SCAN": "In 1", "LAK": "In 1", "HSE06": "In 1"}, "nuclei,_which_are_any_H_and_the_atoms_with_the_most_spin_or_contact_density": [{"nucleus": "¹¹⁵In of atom 1", "neighbours": "O at 2.16, 2.23, 2.25, 2.32 and 2.34 Å; nearest metal Ga at 2.97 Å", "from_the_defect_Å": 2.08, "in_the_perfect_film": "O at 2.11, 2.13, 2.21, 2.21, 2.28 and 2.28 Å; nearest metal Ga at 2.87 Å", "moved_from_there_Å": 0.08, "spin_in_s,_p_and_d": {"r²SCAN": "0.164 0.074 0.000", "LAK": "0.178 0.080 -0.004", "HSE06": "0.197 0.074 0.003"}, "isotropic_coupling_MHz": {"r²SCAN": 5102, "LAK": 5251, "HSE06": 5603}, "principal_values_MHz": {"r²SCAN": [5028, 5030, 5247], "LAK": [5170, 5173, 5411], "HSE06": [5523, 5525, 5760]}}, {"nucleus": "¹⁷O of atom 81", "neighbours_(and_how_many_O_each_metal_has)": "In at 2.02 Å (5 O), In at 2.16 Å (5 O), In at 2.25 Å (5 O)", "from_the_defect_Å": 2.64, "in_the_perfect_film": "In at 2.03 Å (5 O), In at 2.15 Å (5 O), In at 2.28 Å (6 O)", "moved_from_there_Å": 0.27, "spin_in_s,_p_and_d": {"r²SCAN": "0.010 0.055 0.000", "LAK": "0.010 0.060 0.000", "HSE06": "0.011 0.055 0.000"}, "isotropic_coupling_MHz": {"r²SCAN": -88, "LAK": -89, "HSE06": -94}, "principal_values_MHz": {"r²SCAN": [-76, -77, -109], "LAK": [-77, -78, -110], "HSE06": [-82, -83, -117]}}, {"nucleus": "¹⁷O of atom 103", "neighbours_(and_how_many_O_each_metal_has)": "Ga at 1.92 Å (6 O), In at 2.05 Å (5 O), Zn at 2.10 Å (5 O), In at 2.34 Å (5 O)", "from_the_defect_Å": 3.54, "in_the_perfect_film": "Ga at 1.93 Å (6 O), In at 2.06 Å (5 O), Zn at 2.19 Å (5 O), In at 2.28 Å (6 O)", "moved_from_there_Å": 0.12, "spin_in_s,_p_and_d": {"r²SCAN": "0.005 0.039 0.000", "LAK": "0.005 0.042 0.000", "HSE06": "0.006 0.039 0.000"}, "isotropic_coupling_MHz": {"r²SCAN": -46.6, "LAK": -48.1, "HSE06": -50.1}, "principal_values_MHz": {"r²SCAN": [-38.7, -38.9, -62.1], "LAK": [-40.3, -40.7, -63.4], "HSE06": [-42.0, -42.2, -66.0]}}, {"nucleus": "¹¹⁵In of atom 11", "neighbours": "O at 2.05, 2.11, 2.12, 2.12 and 2.32 Å; nearest metal Zn at 3.23 Å", "from_the_defect_Å": 2.29, "in_the_perfect_film": "O at 2.08, 2.10, 2.15, 2.26, 2.30 and 2.31 Å; nearest metal Ga at 3.17 Å", "moved_from_there_Å": 0.12, "spin_in_s,_p_and_d": {"r²SCAN": "0.004 0.003 0.002", "LAK": "0.003 0.002 0.003", "HSE06": "0.005 0.004 0.003"}, "isotropic_coupling_MHz": {"r²SCAN": 120, "LAK": 76, "HSE06": 123}, "principal_values_MHz": {"r²SCAN": [114, 115, 132], "LAK": [70, 71, 88], "HSE06": [116, 117, 136]}}, {"nucleus": "¹¹⁵In of atom 14", "neighbours": "O at 2.06, 2.11, 2.16, 2.19 and 2.23 Å; nearest metal In at 3.22 Å", "from_the_defect_Å": 4.35, "in_the_perfect_film": "O at 2.05, 2.12, 2.15, 2.18 and 2.22 Å; nearest metal In at 3.25 Å", "moved_from_there_Å": 0.08, "spin_in_s,_p_and_d": {"r²SCAN": "0.005 0.001 0.001", "LAK": "0.005 0.001 0.001", "HSE06": "0.005 0.001 0.001"}, "isotropic_coupling_MHz": {"r²SCAN": 162, "LAK": 132, "HSE06": 150}, "principal_values_MHz": {"r²SCAN": [161, 161, 165], "LAK": [130, 130, 135], "HSE06": [148, 148, 153]}}, {"nucleus": "¹¹⁵In of atom 13", "neighbours": "O at 2.02, 2.03, 2.15, 2.32 and 2.42 Å; nearest metal In at 3.12 Å", "from_the_defect_Å": 2.77, "in_the_perfect_film": "O at 2.03, 2.05, 2.20, 2.20 and 2.24 Å; nearest metal In at 3.08 Å", "moved_from_there_Å": 0.64, "spin_in_s,_p_and_d": {"r²SCAN": "0.007 -0.001 0.000", "LAK": "0.006 -0.002 0.000", "HSE06": "0.008 -0.001 0.000"}, "isotropic_coupling_MHz": {"r²SCAN": 239, "LAK": 182, "HSE06": 221}, "principal_values_MHz": {"r²SCAN": [237, 239, 241], "LAK": [180, 183, 184], "HSE06": [219, 221, 223]}}], "ESR_pattern's_standard_deviation_mT": {"whole": {"r²SCAN": 524.8, "LAK": 539.7, "HSE06": 576.0}, "without_the_nucleus_that_adds_most": {"r²SCAN": 36.1, "LAK": 27.5, "HSE06": 32.9}}, "run_times": ["r²SCAN single point with spin, and hyperfine couplings, in VASP (167 atoms): 1,672 s on 16 vCPUs (Intel Xeon).", "LAK single point with spin, and hyperfine couplings, in VASP (167 atoms): 1,772 s on 16 vCPUs (Intel Xeon).", "HSE06 single point with spin, and hyperfine couplings, in VASP (167 atoms): 4,474 s on 32 vCPUs (Intel Xeon)."]}